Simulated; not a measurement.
{"formula": "Sr3Cu4Ge4", "space_group": "Immm", "property": "plasma frequency and Fermi velocity", "method": {"name": "r²SCAN", "program": "The DFT code and BoltzTraP2 26.3.1", "known_error": "In our tests on 28 metals, its plasma frequencies missed the measured ones by 13% in the median and were mostly too high, most of all in the magnets Fe and FeSn, at 1.7 and 2.6 times the measured."}, "notes": ["BoltzTraP2 interpolated the bands from 1056 irreducible k-points. The sums over the Fermi surface are at 300 K, without spin–orbit coupling. The plasma frequency is Drude's, unscreened. All electrons are taken to have one mean free path λ, which isn't calculated. Correlations that make electrons heavier are left out."], "structure": {"cell": {"a": 4.28, "b": 4.39, "c": 24.426}, "sites": [["Sr", "2a", 0, 0, 0], ["Sr", "4j", 0.5, 0, 0.1508], ["Cu", "4i", 0, 0, 0.2493], ["Cu", "4j", 0.5, 0, 0.4012], ["Ge", "4i", 0, 0, 0.4486], ["Ge", "4j", 0.5, 0, 0.3006]], "relaxed_in": "r²SCAN", "starting_structure": "a calculated one from the Open Quantum Materials Database"}, "values": {"plasma_frequency_eV": 3.89, "rms_fermi_velocity_1e5_m_per_s": 5.5, "resistivity_times_mean_free_path_1e-16_ohm_m2": 18.4, "lowest_plasma_frequency_eV": 3.19, "highest_plasma_frequency_eV": 4.39, "resistivity_times_mean_free_path_along_best_axis_1e-16_ohm_m2": 14.9, "resistivity_times_mean_free_path_along_worst_axis_1e-16_ohm_m2": 29.4}, "ground_state": {"method": "r²SCAN", "program": "dft", "energy_above_hull_meV_per_atom": 30, "magnetic_order": "none"}, "notes_on_the_results": {"notes": ["The plasma frequency is 4.39 eV along a, 3.98 along b and 3.19 along c, with a root mean square of 3.89. On their own k-mesh, these sums have 0.40 states per eV and atom at the Fermi level.", "The resistivity times λ is 14.9 × 10⁻¹⁶ Ω m² along a, 16.1 along b and 29.4 along c, with a harmonic mean of 18.4."]}, "run_times": {"this_property": ["r²SCAN single point with band energies, 7 runs (11 atoms, 200 k-points): from 10 s (bands at 157 k-points) to 34 s (bands at 320 k-points) on 16 vCPUs (AMD EPYC), summing to 2.6 min.", "BoltzTraP2, band interpolation and Boltzmann transport, 4 runs (11 atoms, 7 bands): from 4 s (75 irreducible k-points) to 7 s (1,056 irreducible k-points) on 4 vCPUs (Intel Xeon), summing to 20 s.", "Together these used 43 vCPU-minutes."]}}